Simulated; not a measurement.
{"formula": "K4NaI5", "space_group": "R-3m", "property": "effective masses", "method": {"name": "r²SCAN+rVV10 without spin–orbit coupling or phonons, as the bare bands' conductivity masses, averaged over each edge's carriers at 300 K", "program": "The DFT code and BoltzTraP2 26.3.1", "known_error": "We have no test on bands as narrow as its holes', whose masses depend strongly on the functional, and whose real carriers often hop as small polarons, while in our tests the electrons' masses of 12 semiconductors were 8% off HSE06's."}, "notes": ["A carrier's mass is the harmonic mean over directions.", "The distance to the next band is the least at one k-point, among the states within 0.1 eV of the edge.", "Spin–orbit coupling on its heavy atoms can change the masses markedly.", "The remaining notes are on the crystal's structure and ground state.", "The gap of a halide in r²SCAN+rVV10 is typically 25 to 35% too narrow, by our tests.", "With spin–orbit coupling a gap in r²SCAN+rVV10 is usually too narrow, so it needn't be nearer the real one than the gap without."], "structure": {"cell": {"a": 4.851, "c": 60.073}, "sites": [["K", "6c", 0, 0, 0.2012], ["K", "6c", 0, 0, 0.3965], ["Na", "3a", 0, 0, 0], ["I", "3b", 0, 0, 0.5], ["I", "6c", 0, 0, 0.0977], ["I", "6c", 0, 0, 0.3047]], "relaxed_in": "r²SCAN+rVV10", "starting_structure": "a calculated one from the Alexandria database"}, "values": {"electron_mass_mₑ": 0.33, "electron_masses_by_direction_mₑ": {"in the ab plane": 0.33, "along c": 0.34}, "electron_density_of_states_mass_mₑ": 0.33, "effective_density_of_conduction_states_at_300_K_per_cm3": 4.7e+18, "conduction_bottom_at": "Γ", "distance_to_the_next_conduction_band_eV": 0.49, "hole_mass_mₑ": 4.5, "hole_masses_by_direction_mₑ": {"in the ab plane": 3.7, "along c": 8.1}, "hole_density_of_states_mass_mₑ": 5.0, "effective_density_of_valence_states_at_300_K_per_cm3": 2.8e+20, "valence_top_at": "Γ", "distance_to_the_next_valence_band_eV": 0.0}, "ground_state": {"method": "r²SCAN+rVV10", "program": "dft", "energy_above_hull_meV_per_atom": 6, "magnetic_order": "none"}, "run_times": {"this_property": ["r²SCAN+rVV10 single point with band energies, 2 runs (10 atoms, 25 k-points): 11 s (bands at 12 k-points) and 20 s (bands at 21 k-points) on 4 vCPUs (Intel Xeon).", "r²SCAN+rVV10 single point with band energies, 4 runs (10 atoms, 25 k-points): from 8 s (bands at 43 k-points) to 27 s (bands at 320 k-points) on 16 vCPUs, summing to 57 s.", "BoltzTraP2, band interpolation and Boltzmann transport (10 atoms, 14 bands, 129 irreducible k-points): 12 s on 4 vCPUs (Intel Xeon).", "Together these used 18 vCPU-minutes."]}}